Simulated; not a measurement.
{"material": "amorphous Al₆₄Zr₂₇Si₉ oxide", "family": "amorphous high-κ oxides", "design": {"base": "Al", "second": "Si", "second_percent": 9, "third": "Zr", "third_percent": 27, "fourth": null, "fourth_percent": 0, "nitrogen": 0}, "nominal_atomic_percent": {"Al": 23.88, "O": 62.69, "Si": 3.36, "Zr": 10.07}, "method": "One cell of this glass, which learned potentials quenched from the melt and DFT then relaxed. One cell's values scatter about the glass's. Springs kept the hot anions from pairing. So fast a quench leaves more disorder than a real glass has, and the composition may really crystallise or unmix. VASP then calculated the cells in r²SCAN+rVV10 at one k-point, without spin. A cell counts as relaxed if no force is over 0.15 eV/Å. A learned potential proposes how the ions follow a strain or a field, and directions in which it slides are pinned. That can leave one cell's modulus a fifth too high. The moduli are Voigt's averages, an upper bound. Neighbours are counted within 1.32 times the cation's usual distance to its three nearest anions, and their means are over the cations. The mean bond length averages each kind of bond's median. The formation energy is from the elements' crystals and molecules, whose runs had their own cutoff and k-meshes, with no correction. The electrons' responses are plain r²SCAN's. The spectrum is of independent electrons on a finer mesh, with the empty bands raised by HSE06's shift. Tauc's line is fitted where α is 30,000 to 200,000 per cm, and no gap is given where it ends well below the cells' lowest transitions. The index is at 633 nm, from ε∞ in a finite field, with that spectrum's dispersion.", "check_against_measurements": {"summary": "Against measurements on dense films and bulk glasses of oxides and oxynitrides, this method's mean error, and its root-mean-square error in a change, were: density 1% low and 5% (45 cases); Young's modulus 18% low and 21% (29 cases); index 1% high and 3% (34 cases); dielectric constant κ 3% low and 37% (76 cases); Tauc gap 13% low and 23% (31 cases, and 1 with no value). Over amorphous materials of all sorts, they were 1% high and 2% for 50 bond lengths, and 1% high and 13% for 53 coordination numbers. No formation energy or thermal conductivity was compared.", "properties": {"density": {"bar": "met", "least_change_taken_as_resolved": "12%"}, "Young's modulus": {"bar": "missed, with an error in a change of 21% (23% among films), against a bar of 11% and 64% for predicting no change", "least_change_taken_as_resolved": "26%"}, "refractive index": {"bar": "missed, with an error in a change of 4.1% among films, against a bar of 3.5% and 19% for predicting no change", "least_change_taken_as_resolved": "7%"}, "dielectric constant κ": {"bar": "missed, with an error in a change of 37% (45% among films), against a bar of 15% and 90% for predicting no change", "least_change_taken_as_resolved": "57%"}, "Tauc gap": {"bar": "missed, with an error in a change of 23%, against a bar of 9% and 39% for predicting no change", "least_change_taken_as_resolved": "26%"}, "mean bond length": {"bar": "missed, with an error in a change of 2.7% among films, against a bar of 2% and 22% for predicting no change", "least_change_taken_as_resolved": "4%"}, "mean coordination number": {"bar": "missed, with an error in a change of 13% (15% among films), against a bar of 10% and 69% for predicting no change", "least_change_taken_as_resolved": "17%"}}}, "atoms_in_the_cell": {"Al": 24, "O": 62, "Si": 3, "Zr": 10}, "density_g_per_cm3": 3.894, "youngs_modulus_gpa": 135.494, "mean_coordination": 5.081, "mean_bond_length_angstrom": 1.912, "formation_energy_ev_per_atom": -3.323, "static_dielectric_constant": 12.389, "refractive_index": 1.837, "tauc_gap_ev": 5.512, "bulk_modulus_gpa": 125.151, "shear_modulus_gpa": 51.341, "electronic_dielectric_constant": 3.299, "hse06_gap_between_levels_at_gamma_ev": 5.467, "failures": [], "structure_from_the_learned_potential": {"cubic_cell_side_angstrom": 10.426, "positions_angstrom": {"Al": [[9.267, 9.218, 1.693], [6.868, 0.705, 0.332], [6.189, 2.339, 6.357], [3.104, 1.037, 6.636], [0.779, 9.598, 7.151], [0.615, 4.782, 5.742], [1.798, 9.154, 0.836], [9.675, 5.137, 8.045], [4.419, 8.925, 7.035], [3.754, 3.983, 9.606], [9.809, 7.968, 9.628], [4.857, 4.686, 1.685], [5.87, 4.403, 4.855], [4.38, 7.012, 0.471], [9.339, 2.444, 9.586], [7.212, 8.122, 0.085], [9.347, 2.001, 6.604], [4.952, 1.498, 8.816], [8.26, 6.23, 5.538], [4.52, 1.73, 1.492], [6.661, 1.196, 3.632], [1.773, 1.392, 9.37], [7.717, 3.001, 1.658], [4.055, 9.578, 10.045]], "O": [[0.811, 5.65, 7.242], [3.476, 9.878, 5.977], [4.7, 5.409, 10.286], [10.256, 5.926, 2.206], [0.591, 2.699, 2.886], [4.329, 8.02, 4.297], [8.135, 7.957, 5.21], [4.953, 0.65, 0.186], [7.655, 10.237, 4.146], [2.129, 4.493, 4.999], [8.685, 3.975, 8.951], [9.947, 5.931, 4.811], [4.014, 3.293, 0.969], [2.176, 4.697, 2.397], [6.6, 4.39, 1.769], [6.27, 1.725, 1.925], [8.831, 7.633, 0.829], [4.737, 1.665, 7.024], [2.596, 1.635, 5.074], [5.584, 3.23, 9.162], [3.241, 2.307, 9.056], [3.341, 1.335, 2.671], [1.658, 7.034, 3.944], [5.293, 10.335, 3.66], [2.054, 4.888, 10.058], [0.789, 8.333, 8.404], [3.471, 7.412, 7.31], [6.088, 9.026, 6.495], [9.931, 1.34, 5.006], [7.641, 1.416, 6.538], [6.911, 7.496, 2.588], [4.603, 5.65, 5.582], [7.629, 9.722, 1.017], [9.438, 9.742, 6.819], [9.818, 8.178, 3.186], [8.333, 2.275, 3.176], [2.421, 9.133, 2.417], [8.327, 5.9, 7.252], [9.598, 1.415, 8.237], [1.021, 9.343, 5.407], [0.604, 2.488, 10.236], [4.264, 9.999, 8.406], [5.747, 6.41, 7.867], [6.034, 2.536, 4.621], [8.153, 1.908, 0.322], [1.685, 0.651, 7.697], [4.337, 6.389, 2.093], [8.19, 8.588, 9.011], [9.061, 4.114, 1.247], [7.159, 6.24, 10.314], [3.451, 5.008, 7.999], [7.234, 5.408, 4.377], [6.325, 4.041, 6.658], [10.292, 6.215, 9.477], [9.928, 3.671, 6.512], [2.462, 0.067, 10.37], [0.128, 9.16, 0.429], [5.399, 8.386, 0.038], [6.653, 0.631, 8.95], [9.916, 0.188, 2.749], [2.91, 7.937, 10.346], [4.491, 4.272, 3.515]], "Si": [[0.163, 6.782, 3.518], [9.836, 1.69, 3.4], [4.383, 6.028, 7.146]], "Zr": [[2.615, 3.049, 3.627], [6.35, 8.559, 4.197], [3.411, 6.186, 3.897], [0.722, 4.291, 1.14], [8.025, 5.954, 1.775], [7.575, 9.929, 7.563], [3.281, 10.019, 3.944], [9.554, 9.537, 4.76], [6.745, 4.878, 8.692], [1.875, 6.462, 8.716]]}}, "structure_relaxed_by_dft": {"cubic_cell_side_angstrom": 10.397, "positions_angstrom": {"Al": [[9.217, 9.178, 1.697], [6.823, 0.666, 0.303], [6.282, 2.359, 6.407], [3.134, 1.041, 6.614], [0.781, 9.5, 7.159], [0.615, 4.759, 5.733], [1.749, 9.168, 0.775], [9.638, 5.071, 8.014], [4.339, 8.887, 6.966], [3.715, 3.925, 9.527], [9.758, 7.878, 9.62], [4.829, 4.648, 1.644], [5.862, 4.397, 4.85], [4.373, 6.974, 0.419], [9.387, 2.583, 9.749], [7.17, 8.087, 0.061], [9.501, 1.893, 6.725], [4.897, 1.443, 8.757], [8.242, 6.254, 5.571], [4.479, 1.719, 1.461], [6.651, 1.216, 3.612], [1.558, 1.426, 9.208], [7.685, 2.969, 1.618], [3.984, 9.548, 9.976]], "O": [[0.793, 5.63, 7.23], [3.457, 9.864, 5.878], [4.699, 5.361, 10.202], [10.141, 5.872, 2.275], [0.582, 2.742, 2.939], [4.31, 8.019, 4.213], [8.147, 8.011, 5.335], [4.9, 0.641, 0.153], [7.602, 10.268, 4.285], [2.14, 4.538, 4.983], [8.607, 3.937, 8.909], [9.924, 5.954, 4.858], [3.973, 3.269, 0.919], [2.211, 4.746, 2.398], [6.58, 4.359, 1.745], [6.235, 1.722, 1.894], [8.788, 7.585, 0.824], [4.81, 1.607, 6.962], [2.596, 1.705, 5.092], [5.54, 3.158, 9.121], [3.136, 2.284, 8.9], [3.323, 1.344, 2.663], [1.651, 7.04, 3.861], [5.309, 10.302, 3.561], [2.092, 4.883, 10.016], [0.721, 8.246, 8.396], [3.414, 7.376, 7.247], [6.0, 8.953, 6.421], [9.943, 1.342, 5.011], [7.747, 1.492, 6.772], [6.926, 7.484, 2.629], [4.603, 5.667, 5.522], [7.583, 9.669, 1.024], [9.456, 9.996, 6.889], [9.74, 8.169, 3.196], [8.304, 2.268, 3.147], [2.382, 9.136, 2.351], [8.296, 5.89, 7.272], [10.104, 1.661, 8.417], [0.947, 9.121, 5.449], [0.671, 2.563, 0.048], [4.228, 9.959, 8.335], [5.71, 6.426, 7.843], [6.108, 2.537, 4.66], [8.12, 1.851, 0.291], [1.739, 0.522, 7.594], [4.355, 6.356, 2.042], [8.164, 8.523, 8.951], [9.037, 4.052, 1.134], [7.1, 6.23, 10.299], [3.441, 4.972, 7.933], [7.227, 5.433, 4.393], [6.269, 4.075, 6.662], [10.273, 6.119, 9.504], [9.924, 3.629, 6.515], [2.378, 0.087, 10.239], [0.076, 9.127, 0.413], [5.364, 8.371, 0.006], [6.62, 0.501, 8.914], [9.862, 0.194, 2.763], [2.887, 7.913, 10.286], [4.501, 4.227, 3.487]], "Si": [[0.133, 6.78, 3.542], [9.813, 1.712, 3.413], [4.365, 6.006, 7.091]], "Zr": [[2.598, 3.053, 3.631], [6.328, 8.557, 4.208], [3.388, 6.161, 3.835], [0.745, 4.357, 1.13], [7.975, 5.927, 1.801], [7.51, 9.811, 7.489], [3.308, 9.978, 3.859], [9.549, 9.556, 4.769], [6.677, 4.867, 8.693], [1.878, 6.421, 8.68]]}}, "run_times": ["melt and quench on the learned potential PET-MAD-S 1.6 (with VASP's single points, to correct its pressure), 6 runs (99 to 102 atoms): 3,055 to 7,072 s each on 4 vCPUs (AMD EPYC, Intel Xeon).", "r²SCAN+rVV10 relaxation in VASP, 6 runs (99 to 102 atoms): 198 to 632 s each on 16 vCPUs (AMD EPYC, Intel Xeon).", "r²SCAN response to a field in VASP, 4 runs (99 to 102 atoms): 612 to 1,615 s each on 16 vCPUs (AMD EPYC, Intel Xeon).", "r²SCAN+rVV10 force constants in VASP, 4 runs (99 to 102 atoms): 602 to 703 s each on 16 vCPUs (AMD EPYC).", "r²SCAN+rVV10 elastic constants in VASP, 6 runs (99 to 102 atoms): 716 to 1,384 s each on 16 vCPUs (AMD EPYC).", "HSE06 levels in VASP, 4 runs (99 to 102 atoms): 139 to 316 s each on 16 vCPUs (AMD EPYC).", "r²SCAN optical spectrum in VASP, 4 runs (99 to 102 atoms): 495 to 837 s each on 16 vCPUs (AMD EPYC)."]}